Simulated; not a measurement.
{"defect": "interstitial H", "place": "0.2 Å into the GaAs from interface 2, the lower (110) face of GaAs under HfO₂", "stack": "HfO₂ on GaAs(110)", "series": ["interstitial H in a stack of HfO₂ on GaAs(110), by its depth at interface 2, the lower (110) face of GaAs under HfO₂"], "model": "The clean cell has 217 atoms and is 11.3 × 12.0 Å in the plane. It repeats 16 Å of GaAs and 11 Å of amorphous HfO₂, with no vacuum. The cell is a periodic stack of 16 Å of GaAs(110), at its own r²SCAN lattice in the plane, and 11 Å of amorphous HfO₂, of about 9.7 g/cm³. The channel's two faces have 10 As–Hf, 10 Ga–O, 2 Ga–H and 2 As–H bonds. The film has just enough oxygen to close every shell. The learned potentials NEP89 and PET-MAD melted the film and cooled it over about 160 ps, with restraints that kept the faces' chosen bonds, the layers and a small dipole, and kept it from crystallising. It was chosen from several such quenches for a clean gap and a weak field in the channel, in r²SCAN. r²SCAN made and undid 12 defects in it, to let it settle, and relaxed its atoms and its period. A real interface has many local structures, and this is only one model. Its faces' As was allowed to bond to the film's metal but not to O, which sets a large dipole. One As atom there is threefold. In HSE06 the film's bands, and probably its defects' levels with them, lie 1.1 eV lower against the channel than on a cation-terminated (001) face, and the barrier for electrons is 1.0 eV in place of 2.1.", "method": "Plane-wave PAW DFT in our DFT code, with waves that fade out about a cutoff of 510 eV and end at 561, the one k-point (¼, ¼, ¼) and 0.01 eV of Gaussian smearing. The meta-GGA r²SCAN and the screened hybrid HSE06 each relaxed all the atoms, at a fixed lattice. The learned potential PET-MAD, which knows no charge, relaxed 74 starts near this site and proposed 32 forms. Rough neutral single points, and then the relaxed states' orbitals, suggested which charges could be stable with the Fermi level between about -1.6 and 2.4 eV on HSE06's scale below. No charge past ±4 was tried, nor past ±2 in a cell that differs from the clean one only by an O atom or an added H. r²SCAN relaxed the likeliest forms, and some that were built by rule, with the charge +1, 0 or −1. In each charge that it held, it also relaxed any new form among the lowest two that another learned potential found from those forms and 32 or more distortions. That search had two rounds, whose starts and forms are counted together, repeats included. The second had more and other distortions, and handed up to twice as many forms to r²SCAN. HSE06 relaxed the lowest of them and further starts, with the charge +1, 0 or −1. Each charge's lowest state was then solved again, in every functional, with a free spin and a search for lower electronic states. A charge counts only if it stays at the defect. Its periodic images are removed by this study's own solution of Komsa and Pasquarello's model, with a Gaussian charge and a fitted dipole between layers of calculated permittivity, lined up at the far atoms. As a check, HSE06 relaxed each state again in a cell of twice the area, without that search. A layer's band edges are calculated apart, in the same functional on a k-mesh, and lined up by the potential at its inner atoms. They are the bulk material's, and lack a thin layer's confinement, though a monolayer's are those of the lone sheet. A crystal's have r²SCAN's shift from spin–orbit coupling, which nothing else has, and a glass's lie in the tails of its bands. No energy has vibrations or temperature.", "known_errors": "Against 10 measured levels of dangling bonds at Si and SiC under SiO₂, HSE06 was 0.58 eV off on average (28% of the gap). That failed our check, as it did no better between like cases than predicting no change. On Si its +1/0 levels were on average 0.31 eV too low (28%), and its 0/−1 levels 0.13 eV too high (12%). On SiC those of a C adatom over a second-layer C, which may not be the measured centre, were 2.01 eV too high (62%). Against 46 measured levels of main-group defects in bulk crystals, placed in the middle of such stacks' channels, HSE06 gave a value for 43, and was 0.13 eV off on average (7% of the gap). That missed our marks, but beat predicting no change between like cases. Against 24 measured levels of transition metals placed likewise, HSE06 was 0.18 eV off on average (13% of the gap). That passed our check. Against 9 measured levels in insulators, which are less surely assigned, HSE06 gave a value for 7, and was 0.54 eV off on average (8% of the insulator's calculated gap), mostly too low. That missed our marks, but beat predicting no change between like cases. Against 36 measured valence offsets at insulators, HSE06 was 0.73 eV off on average (36% of their size), mostly too low. That missed our marks, but beat predicting no change between like cases. HSE06's isotropic hyperfine couplings were a median of 22% from 9 measured ones. That missed our marks, but beat predicting no change between like cases. This stack's HSE06 barrier for holes from GaAs into amorphous HfO₂, as a mean over its interfaces, is 0.92 eV (38%) over the median of 3 laboratories' measurements, which span 0.8 eV. This stack's HSE06 barrier for electrons from the valence edge of GaAs into amorphous HfO₂, as a mean over its interfaces, is 1.04 eV (32%) under one laboratory's measurement. A 4×4 k-mesh moved r²SCAN's formation energies of seven defects by up to 0.03 eV (about 1%) in a stack on Si that is 12 Å wide, and a Si vacancy's by 0.18 eV (about 5%) in one of 11 Å. The search for forms had one round unless the method says two, and it can miss a lower one, above all in a glass. After one round, a harder search put some charge over 0.1 eV lower in r²SCAN in 18 of 70 random defects, by 0.55 eV on average (19% of those formation energies) and up to 1.3. After two, a third round did so in 8 of 50 others, by 0.47 eV on average (23% of those formation energies) and up to 1.0. A state with fewer than two unpaired electrons had our DFT code's light search for lower electronic states, and its standard one lowered none of 180 such states. In 139 defects, VASP's r²SCAN levels on the same structures differed by 0.02 eV on average (0.8% of the first layer's HSE06 gap).", "notes": ["In charge −1 it lies 1.7 Å into the amorphous HfO₂ from interface 2, the lower (110) face of GaAs under HfO₂.", "At a level outside the gap of GaAs, one of the two charges would in time give its carrier to those bands. It stays at the defect here, since this thin cell's gap is wider or its own atoms hold it."], "conventions": "Edges, levels and orbitals count from each functional's own valence edge of GaAs, where that layer comes nearest to the defect. A formation energy has the Fermi level there, and exchanges atoms with H₂ molecules. Atoms keep their numbers in the clean stack. The near atoms' places count from the defect's centre, with z across the layers. Each is at its periodic image nearest that, so a bond may cross the cell's edge. An IAO charge is an atom's charge in our DFT code's intrinsic atomic orbitals. A distortion includes any shift of whole layers against each other, which so small a cell can exaggerate.", "band_edges_eV": {"HSE06": {"GaAs": {"valence": 0.0, "conduction": 1.25}, "amorphous HfO₂": {"valence": -3.1, "conduction": 2.45}}, "HISS": {"GaAs": {"valence": 0.0, "conduction": 1.62}, "amorphous HfO₂": {"valence": -3.53, "conduction": 2.83}}, "TASK": {"GaAs": {"valence": 0.0, "conduction": 1.56}, "amorphous HfO₂": {"valence": -2.74, "conduction": 2.58}}, "r²SCAN": {"GaAs": {"valence": 0.0, "conduction": 0.85}, "amorphous HfO₂": {"valence": -2.56, "conduction": 1.88}}, "G₀W₀ from HSE06, in the bulk crystal, on HSE06's scale, with no like correction to the defect's levels": {"known_error": "G₀W₀'s edges aren't shown to be better than the hybrids'. It has no vertex terms or vibrations, its gap of Si is 1.41 eV, or 26% over the 1.12 measured at room temperature, and a start from r²SCAN made seven crystals' gaps 6 to 15% narrower.", "GaAs": {"valence": -0.58, "conduction": 0.91}}}, "lowest held charges as the Fermi level rises through the gap of GaAs": {"HSE06": ["+1", "−1"], "HISS": ["+1", "−1"], "TASK": ["+1", "−1"], "r²SCAN": ["+1", "−1"]}, "charge_transition_levels": [{"charges": "+1/0", "eV": {"HSE06": 1.5, "HISS": 1.72, "TASK": 1.31, "r²SCAN": 1.11}, "against GaAs": {"over the conduction edge": ["HSE06", "HISS", "r²SCAN"], "in the gap": ["TASK"]}, "in_HSE06": {"both_charges_can_be_the_lowest": false, "mass_weighted_distortion_angstrom_root_u": 7.4, "that without the shift of the whole GaAs against the rest": 6.3, "note": "The two charges differ in their bonds, so the distortion and any relaxation energy include that rebonding, which may have a barrier.", "from the edges of GaAs, eV": {"over_valence": 1.5, "under_conduction": -0.25}, "from the edges of amorphous HfO₂, eV": {"over_valence": 4.6, "under_conduction": 0.95}, "at the fixed atoms of charge 0": {"vertical_level_eV": -0.09, "relaxation_energy_eV": 1.59}, "eV in a cell of twice the area": 1.5}}, {"charges": "+1/−1", "eV": {"HSE06": 0.65, "HISS": 0.79, "TASK": 0.49, "r²SCAN": 0.36}, "against GaAs": {"in the gap": ["HSE06", "HISS", "TASK", "r²SCAN"]}, "in_HSE06": {"both_charges_can_be_the_lowest": true, "mass_weighted_distortion_angstrom_root_u": 11.5, "note": "The two charges differ in their bonds, so the distortion and any relaxation energy include that rebonding, which may have a barrier.", "from the edges of GaAs, eV": {"over_valence": 0.65, "under_conduction": 0.6}, "from the edges of amorphous HfO₂, eV": {"over_valence": 3.75, "under_conduction": 1.8}, "eV in a cell of twice the area": 0.64}}, {"charges": "0/−1", "eV": {"HSE06": -0.2, "HISS": -0.14, "TASK": -0.34, "r²SCAN": -0.39}, "against GaAs": {"under the valence edge": ["HSE06", "HISS", "TASK", "r²SCAN"]}, "in_HSE06": {"both_charges_can_be_the_lowest": false, "mass_weighted_distortion_angstrom_root_u": 10.0, "note": "The two charges differ in their bonds, so the distortion and any relaxation energy include that rebonding, which may have a barrier.", "from the edges of GaAs, eV": {"over_valence": -0.2, "under_conduction": 1.45}, "from the edges of amorphous HfO₂, eV": {"over_valence": 2.9, "under_conduction": 2.65}, "at the fixed atoms of charge 0": {"vertical_level_eV": 1.3, "relaxation_energy_eV": 1.5}, "eV in a cell of twice the area": -0.22}}], "U = E(q+1) + E(q−1) − 2E(q), in eV, by q": {"0": {"HSE06": -1.7, "HISS": -1.86, "TASK": -1.66, "r²SCAN": -1.5}}, "charge_states": [{"charge": "+1", "formation_energy_eV": {"HSE06": 0.02, "HISS": -0.14, "r²SCAN": 0.31}, "in_HSE06": {"net_spin_moment_mu_B": 0, "atoms": [{"atom": "H218", "bonds_angstrom": {"O106": 0.997}, "iao_charge": 0.37}], "new_bonds_angstrom": {"O106–H218": 1.0}, "largest_move_of_a_host_atom_angstrom": {"within 5 Å": 0.21, "beyond": 0.08}, "included_correction_for_periodic_images_eV": 0.05, "near_atoms_angstrom": {"As7": [1.58, -0.44, 0.6], "Hf170": [0.59, 0.21, -2.04], "H218": [-1.11, 1.66, -0.83], "O118": [-1.28, -0.36, -2.29], "O106": [-2.08, 1.52, -0.67], "O161": [0.24, 2.13, -1.59], "Ga24": [0.34, -0.63, 2.74], "O132": [0.66, -1.88, -2.19], "H104": [-1.42, -2.77, -0.4], "Ga5": [-2.73, 1.29, 1.27], "As17": [-0.98, 1.43, 2.88], "Ga11": [3.17, 1.35, 0.96], "H110": [1.11, 3.51, -0.24], "O146": [2.56, -0.11, -2.72], "Ga2": [-2.48, -2.73, 0.76], "Hf214": [-3.29, -0.19, -1.91], "As14": [-1.03, -2.67, 2.74]}}, "change of HSE06's formation energy in a cell of twice the area, eV": 0.0, "higher_forms_without_the_electronic_search": {"r²SCAN": [{"eV_higher": 0.05, "net_spin_moment_mu_B": 0, "new_bonds_angstrom": {"O161–H218": 0.97}}, {"eV_higher": 0.1, "net_spin_moment_mu_B": 0, "new_bonds_angstrom": {"O161–H218": 1.02}}, {"eV_higher": 0.26, "net_spin_moment_mu_B": 0, "new_bonds_angstrom": {"As7–H218": 1.54, "Hf170–H218": 2.26}, "broken_bonds_angstrom": {"As7–Hf170": 3.6}}, {"eV_higher": 0.83, "net_spin_moment_mu_B": 0, "new_bonds_angstrom": {"Ga5–H218": 1.85, "As17–H218": 1.55}, "broken_bonds_angstrom": {"Ga5–As17": 3.04}}]}}, {"charge": "0", "formation_energy_eV": {"HSE06": 1.52, "HISS": 1.57, "r²SCAN": 1.42}, "in_HSE06": {"net_spin_moment_mu_B": 1, "atoms": [{"atom": "H218", "bonds_angstrom": {"As7": 1.915, "Hf170": 1.988}, "bond_angles_degrees": [100.9], "iao_charge": -0.14}, {"atom": "As7", "bonds_angstrom": {"H218": 1.915, "Ga11": 2.449, "Ga24": 2.482, "Ga8": 2.507}, "bond_angles_degrees": [81.9, 107.9, 109.1, 110.2, 113.2, 128.8], "iao_charge": -0.1, "iao_charge_in_the_clean_stack": -0.31}], "new_bonds_angstrom": {"As7–H218": 1.91, "Hf170–H218": 1.99}, "largest_move_of_a_host_atom_angstrom": {"within 5 Å": 0.18, "beyond": 0.06}, "hirshfeld_spins": {"As7": 0.26, "Hf170": 0.2, "H218": 0.17, "Ga8": 0.06}, "hyperfine_couplings_MHz": [{"atom": "As7", "isotope": "As-75", "isotropic": 589.9, "principal_values": [506.3, 517.8, 745.6]}, {"atom": "H218", "isotope": "H-1", "isotropic": 390.8, "principal_values": [383.3, 384.0, 405.1]}, {"atom": "Ga8", "isotope": "Ga-69", "isotropic": 217.2, "principal_values": [199.9, 205.0, 246.6]}, {"atom": "As20", "isotope": "As-75", "isotropic": 137.7, "principal_values": [121.7, 125.5, 166.0]}], "localised_orbitals": [{"eV": -0.02, "spin": "up", "filling": 1.0, "share_on_the_near_atoms": 0.61, "largest_shares": {"As7": 0.22, "H218": 0.18, "Hf170": 0.09, "As20": 0.06}}, {"eV": 1.23, "spin": "down", "filling": 0.0, "share_on_the_near_atoms": 0.64, "largest_shares": {"H218": 0.21, "As7": 0.2, "Hf170": 0.1, "Ga8": 0.07}}], "included_correction_for_periodic_images_eV": 0.0, "near_atoms_angstrom": {"H218": [0.0, 0.0, 0.0], "As7": [1.7, -0.5, 0.73], "Hf170": [0.48, 0.29, -1.91], "O106": [-2.21, 1.39, -0.79], "O161": [0.44, 2.25, -1.61], "O118": [-1.31, -0.33, -2.46], "O132": [0.6, -1.85, -2.13], "Ga24": [0.36, -0.66, 2.82], "Ga5": [-2.64, 1.21, 1.1], "H104": [-1.4, -2.82, -0.39], "As17": [-0.97, 1.39, 2.82], "H110": [1.14, 3.42, -0.22], "Ga11": [3.24, 1.39, 0.97], "O146": [2.49, -0.07, -2.68], "Ga2": [-2.46, -2.77, 0.76], "Hf214": [-3.27, -0.13, -1.91], "As14": [-1.0, -2.71, 2.75], "Ga8": [2.98, -2.63, 0.41]}}, "change of HSE06's formation energy in a cell of twice the area, eV": 0.0, "higher_forms_without_the_electronic_search": {"r²SCAN": [{"eV_higher": 0.42, "net_spin_moment_mu_B": 1, "new_bonds_angstrom": {"As7–H218": 1.55, "Hf170–H218": 2.26}, "broken_bonds_angstrom": {"As7–Hf170": 3.67}}, {"eV_higher": 0.52, "net_spin_moment_mu_B": 1, "new_bonds_angstrom": {"As17–H218": 1.6}}]}}, {"charge": "−1", "formation_energy_eV": {"HSE06": 1.32, "HISS": 1.43, "r²SCAN": 1.03}, "in_HSE06": {"net_spin_moment_mu_B": 0, "atoms": [{"atom": "H218", "bonds_angstrom": {"Hf198": 2.02, "Hf170": 2.052}, "bond_angles_degrees": [97.6], "iao_charge": -0.29}], "new_bonds_angstrom": {"O161–Hf177": 2.12, "Hf170–H218": 2.05, "Hf198–H218": 2.02}, "largest_move_of_a_host_atom_angstrom": {"within 5 Å": 0.93, "beyond": 0.21}, "included_correction_for_periodic_images_eV": 0.04, "near_atoms_angstrom": {"As7": [1.58, -0.4, 0.62], "Hf170": [0.49, 0.39, -1.97], "O106": [-2.36, 1.16, -0.58], "O118": [-1.33, -0.34, -2.38], "O132": [0.61, -1.75, -2.14], "Ga24": [0.34, -0.64, 2.74], "O161": [-0.53, 2.25, -1.77], "H104": [-1.44, -2.76, -0.35], "Ga5": [-2.82, 1.11, 1.25], "H218": [1.68, 2.05, -1.92], "As17": [-1.03, 1.37, 2.86], "H110": [1.06, 3.42, -0.26], "Ga11": [3.23, 1.37, 0.91], "O146": [2.55, -0.1, -2.73], "Hf214": [-3.3, -0.18, -1.86], "Ga2": [-2.51, -2.79, 0.79], "As14": [-1.01, -2.7, 2.75], "Hf198": [0.58, 3.21, -3.16]}}, "change of HSE06's formation energy in a cell of twice the area, eV": -0.02, "higher_forms_without_the_electronic_search": {"r²SCAN": [{"eV_higher": 0.35, "net_spin_moment_mu_B": 0, "new_bonds_angstrom": {"Hf170–H218": 1.86}}, {"eV_higher": 0.45, "net_spin_moment_mu_B": 0, "new_bonds_angstrom": {"As12–Hf198": 3.08, "Ga21–H218": 1.57, "O155–Hf200": 2.54, "O161–Hf177": 2.3}, "broken_bonds_angstrom": {"As12–Ga21": 3.98}}, {"eV_higher": 0.49, "net_spin_moment_mu_B": 0, "new_bonds_angstrom": {"Hf177–H218": 1.87}}]}}], "agreement_of_the_functionals": {"formation_energies_of_one_sign": "2 of 3"}, "run_times": ["r²SCAN relaxation in our DFT code, 22 runs (217 to 218 atoms): 143 to 2,033 s each on 16 vCPUs (AMD EPYC, AMD EPYC 9755, Intel Xeon, Intel Xeon 6975P-C).", "search of the defect's forms with the learned potential PET-MAD, 2 runs (218 atoms): 441 to 578 s each on 16 vCPUs (AMD EPYC).", "r²SCAN single point with a search for lower states in our DFT code, 4 runs (217 to 218 atoms): 224 to 508 s each on 32 vCPUs (AMD EPYC, Intel Xeon).", "r²SCAN rough single points on the proposed forms in our DFT code, 5 runs (218 atoms): 197 to 312 s each on 16 vCPUs (AMD EPYC, Intel Xeon).", "r²SCAN relaxation in our DFT code, 6 runs (218 atoms): 333 to 590 s each on 32 vCPUs (AMD EPYC, Intel Xeon).", "relaxations with a learned potential, and not DFT, 6 runs (218 atoms): 10 to 16 s each on one shared H100.", "HSE06 relaxation in our DFT code, 4 runs (217 to 218 atoms): 335 to 867 s each on 32 vCPUs (AMD EPYC).", "HSE06 single point with a search for lower states in our DFT code, 6 runs (217 to 218 atoms): 69 to 95 s each on one H100.", "HISS single point with a search for lower states in our DFT code, 3 runs (218 atoms): 90 to 130 s each on one H100.", "HISS single point with a search for lower states in our DFT code (217 atoms): 97 s on one H200.", "TASK single point with a search for lower states in our DFT code, 3 runs (218 atoms): 19 to 21 s each on one H100.", "TASK single point with a search for lower states in our DFT code (217 atoms): 24 s on one H200.", "r²SCAN relaxation in our DFT code (217 atoms): 17 s on one H100.", "HSE06 relaxation in our DFT code (434 atoms): 2,775 s on 60 vCPUs (AMD EPYC).", "HSE06 relaxation in our DFT code, 3 runs (435 atoms): 80 to 149 s each on one H100."]}